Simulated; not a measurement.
{"formula": "Ba3Co3(TeO6)(PO4)2", "space_group": "P321", "property": "band gap", "method": {"name": "HSE06, without phonons or spin–orbit coupling, but for the values that name the coupling", "program": "dft", "known_error": "In our tests on 44 magnetic insulators of 3d metals, HSE06 missed the measured gap, mostly an edge of absorption, by 0.7 eV on average, and was usually too wide."}, "notes": ["Whether the gap is direct is judged in the zone of the magnetic cell, which is twice as large as the crystal's primitive cell and folds its bands.", "Excitations within a partly filled d shell can absorb light far below this gap.", "That is with the moments along c, and is only an estimate, since a magnet's band edges may be other states in the two methods.", "The remaining notes are on the crystal's structure and ground state.", "r²SCAN+U can choose the wrong magnetic order, or give one to a crystal that really has none."], "values": {"band_gap_eV": 4.22, "gap_type": "indirect", "least_direct_gap_eV": 4.25, "band_gap_with_spin_orbit_eV": 4.21, "sizes_of_the_largest_moments_within_atomic_spheres_μB": {"Co": 2.51}}, "structure": {"cell": {"a": 8.497, "c": 5.322}, "sites": [["Ba", "3e", 0.4363, 0, 0], ["Co", "3f", 0.7636, 0, 0.5], ["P", "2d", "1/3", "2/3", 0.5384], ["Te", "1a", 0, 0, 0], ["O", "2d", "1/3", "2/3", 0.2512], ["O", "6g", 0.0938, 0.2146, 0.2088], ["O", "6g", 0.1899, 0.7093, 0.6485]], "relaxed_in": "r²SCAN+U (U = 2.3 eV on Co)", "starting_structure": "a calculated one from the Alexandria database"}, "ground_state": {"method": "r²SCAN+U", "program": "dft", "energy_above_hull_meV_per_atom": 1, "band_gap_eV": 3.36, "band_gap_with_spin_orbit_eV": 3.35, "magnetic_order": "antiferromagnetic"}, "notes_on_the_results": {"notes": ["The gap with spin–orbit coupling is HSE06's, less the 0.01 eV that the coupling takes from the gap in r²SCAN+U on this structure."]}, "run_times": {"this_property": ["HSE06 single point with band energies (46 atoms, 12 k-points, bands at 4 k-points, spin-polarised): 1.8 min on 32 vCPUs (AMD EPYC)."]}}